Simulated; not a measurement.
{"property": "migration barrier of a dopant or an impurity", "host": "Al2O3", "host_structure": "corundum", "guest": "Mo", "defect": "interstitial Mo", "charge": 3, "unpaired_electrons": 3, "choice_of_charge": "A rough first look in r²SCAN tried the charges +6, +5, +4, +3 and +2. This one was taken as the lowest of those over part of the gap. It needn't be the stable one at a given Fermi level.", "definition": "The highest point of the lowest path that was found on which the guest can travel without end in at least one direction, counted from the defect's lowest form (a form is a relaxed local minimum), at a fixed charge and spin. As for diffusion in equilibrium, the path needn't pass through that form, though a guest that starts there has to get out of it first. The guest may take a host atom's site while that atom stays beside it (within 3.3 Å for the lowest form, unless the path has a lower one, and about 4.7 Å on the way, or 0.3 Å more in the larger cell). It leaves out the energy to form the defect, and any trapping at others.", "method": "Plane-wave PAW DFT in our DFT code, on the host's r²SCAN lattice, with the supercell fixed and all atoms free. Forms were relaxed from many starts and joined by climbing-image elastic bands, in r²SCAN at 420 eV, in 80 sites with one mean-value k-point. The search then went on from its low forms and hops in 270 sites with the Γ point. In all it took 271 relaxations and 256 bands in r²SCAN. r²SCAN's barrier is from single points on the deciding structures, at 520 eV with one mean-value k-point. HSE06's adds to each of those the change from r²SCAN to HSE06 in the 80-site cell, where both relaxed the forms and the bands. HSE06 had no search of its own. The number of unpaired electrons was held, and a path on which it changes could be lower. A charged cell has a uniform background, and no correction, which would nearly cancel in a barrier. There is no zero-point, thermal, spin–orbit or added dispersion term.", "known_errors": "Against measured barriers of interstitials, r²SCAN missed 13 in covalent semiconductors, mostly silicon, by 0.11 eV on average (at worst 0.75 too low); 5 of H, Li and He in TiO₂, SnO₂ and In₂O₃ by 0.42 eV on average (at worst 1.15 too low); and 10 loosely measured ones, most in nitrides, by 0.43 eV on average (at worst 1.15 too low). HSE06 did about as well. None was of a halogen or in HfO₂, ZrO₂ or Al₂O₃, and a measured barrier can include trapping or be along a harder direction. The search can miss a lower form or path. A second one, with other random starts and twice the effort, moved 3 of 97 barriers by over 0.1 eV. VASP, on the same structures, came within 0.02 eV of 18 r²SCAN barriers of closed-shell defects in hosts with a gap, on average, and 0.11 at worst.", "doubts": ["Some of these results are doubtful; see the notes after them."], "migration_barrier_eV": {"r2SCAN": 3.73, "HSE06": 3.74}, "r2SCAN_barrier_is_for_travel": "along [0 0 1]", "directions": {"about": "These are r²SCAN's as relaxed, and those by extent count from form A. Directions and planes are in the conventional cell, and stand for their equivalents, which together may span more dimensions than one path does. All but the lowest had a lighter search, and so are upper bounds.", "r2SCAN_barriers_by_extent_of_travel_eV": {"along [0 0 1]": 3.74, "in all three dimensions": 4.14}, "if_it_never_rests_on_a_host_site": {"r2SCAN_barrier_eV": 4.36, "from_a_form_whose_r2SCAN_energy_is_eV": 1.31, "which_is": "Mo between the sites. Nearest to the guest are 6 O at 2.03 Å and 2 Al at 2.38 Å."}}, "path": {"about": "Structures and energies here are r²SCAN's as relaxed, before the final single points, and energies count from form A. A letter stands for all of a form's copies by symmetry, and a hop may be taken either way. Up to five of the lowest forms are listed, with those on the path. Other atoms than those named may lie well off their sites.", "forms": {"A": {"r2SCAN_energy_eV": 0.0, "is": "Mo on a site of Al, with a displaced Al atom 2.9 Å from it. Nearest to the guest are 6 O at 2.00 to 2.14 Å."}, "B": {"r2SCAN_energy_eV": 0.75, "is": "Mo 0.4 Å from a site of Al, with a displaced Al atom 2.4 Å from it. Nearest to the guest are 6 O at 1.98 to 2.11 Å and 1 Al at 2.35 Å."}, "C": {"r2SCAN_energy_eV": 1.1, "is": "Mo 0.6 Å from a site of Al, with a displaced Al atom 2.4 Å from it. Nearest to the guest are 3 O at 1.94 Å, 3 O at 2.22 Å and 1 Al at 2.41 Å."}, "D": {"r2SCAN_energy_eV": 1.31, "is": "Mo between the sites. Nearest to the guest are 6 O at 2.03 Å and 2 Al at 2.38 Å."}, "E": {"r2SCAN_energy_eV": 1.32, "is": "Mo on a site of Al, with a displaced Al atom 2.8 Å from it. Nearest to the guest are 6 O at 2.00 to 2.15 Å."}, "F": {"r2SCAN_energy_eV": 1.95, "is": "Mo between the sites, with a displaced Al atom 3.3 Å from it. Nearest to the guest are 6 O at 1.98 to 2.19 Å."}, "G": {"r2SCAN_energy_eV": 2.44, "is": "Mo 0.4 Å from a site of Al, with a displaced Al atom 2.4 Å from it. Nearest to the guest are 6 O at 1.96 to 2.11 Å and 1 Al at 2.39 Å."}}, "hops": [{"hop": 1, "between": ["A", "F"], "largest_moves": "Mo by 1.5 Å", "r2SCAN_energies_along_it_eV": [0.0, 1.1, 2.57, 2.17, 1.95]}, {"hop": 2, "between": ["F", "D"], "largest_moves": "Al by 2.7 Å and Mo by 0.4 Å", "r2SCAN_energies_along_it_eV": [1.95, 2.93, 3.74, 3.39, 3.18, 1.84, 1.31], "is_the_highest": true}, {"hop": 3, "between": ["G", "A"], "largest_moves": "Al by 2.7 Å", "r2SCAN_energies_along_it_eV": [2.44, 3.07, 3.67, 3.2, 2.63, 0.82, 0.0]}, {"hop": 4, "between": ["G", "B"], "largest_moves": "Al by 1.5 Å", "r2SCAN_energies_along_it_eV": [2.44, 2.7, 2.23, 1.13, 0.75]}, {"hop": 5, "between": ["B", "B"], "largest_moves": "Mo by 1.9 Å, Al by 1.7 Å and Al by 1.7 Å", "r2SCAN_energies_along_it_eV": [0.75, 1.17, 1.14, 1.29, 1.97, 1.44, 1.15, 1.17, 0.75]}], "a_sequence_of_hops_that_repeats": [1, 2, 2, 1, 3, 4, 5, 4, 3], "at_the_highest_saddle": "Nearest to the guest are 6 O at 1.97 to 2.15 Å."}, "other_spins_with_energies_over_this_lowest_form": [{"unpaired_electrons": 1, "lowest_form_eV": {"r2SCAN_in_the_smaller_cell": 0.72}, "top_of_its_path_eV": {"r2SCAN_in_the_smaller_cell": 4.18}}], "r2SCAN_as_relaxed_by_sites_in_the_supercell_eV": {"80": 3.67, "270": 3.73, "80, for the larger cell's form and saddle": 3.67}, "structures": {"about": "The cells are the host's r²SCAN ones. The atoms are those within 4.5 Å of the guest, in Å from it, as r²SCAN relaxed them. The saddle needn't lie beside the lowest form.", "space_group": "R-3c (167)", "conventional_cell_ang": [[4.759, 0.0, 0.0], [-2.379, 4.121, 0.0], [0.0, 0.0, 12.995]], "supercell_ang": [[-7.138, -12.364, 0.0], [-7.138, 12.364, 0.0], [0.0, -8.242, -12.995]], "lowest_form": ["Mo 0.00 0.00 0.00", "O -0.98 1.50 -0.89", "O -0.72 -1.66 -0.92", "O -1.48 0.03 1.42", "O 1.86 -0.08 -0.93", "O 0.83 1.29 1.42", "O 0.95 -1.42 1.30", "Al -0.01 0.07 2.76", "Al -2.40 1.41 0.48", "Al 2.48 -1.42 0.21", "Al 2.45 1.47 0.51", "Al -0.02 -2.87 0.46", "O -3.05 0.10 -0.83", "O 1.69 2.57 -0.83", "Al -2.38 -1.40 -1.72", "Al 0.04 2.77 -1.72", "O 1.65 -2.70 -0.84", "O 0.78 1.43 -2.99", "O -1.60 -0.14 -3.00", "O 3.22 -0.10 1.29", "Al -2.35 1.38 -2.19", "Al -2.37 -1.40 2.19", "Al 2.44 -1.42 -2.11", "O -1.61 2.86 1.33", "O -1.61 -2.86 1.32", "O 0.94 -1.44 -3.10", "Al 0.03 2.80 2.19", "Al 2.46 1.37 -2.21", "Al -0.03 -2.80 -2.26", "Al 2.42 -1.39 2.54", "O -0.85 -1.39 3.47", "Al 0.02 -0.01 -3.89", "O -0.71 1.52 3.52", "O 1.65 -0.12 3.57", "O -3.11 2.65 -0.84", "O 3.88 1.36 -0.83", "O -0.65 -4.07 -0.85", "O -1.41 2.74 -3.04", "O 4.00 -1.46 -0.84", "O -3.26 -2.77 -0.86", "O -0.68 4.24 -0.85", "O -1.65 -2.67 -3.06", "O 3.18 -2.74 1.30", "O -3.99 -1.28 1.32", "O -4.01 1.25 1.33", "O 0.98 4.11 1.31", "O 3.15 -0.11 -3.13", "O 1.00 -4.14 1.30", "O 3.17 2.87 1.33"], "highest_saddle": ["Mo 0.00 0.00 0.00", "O 0.94 -1.56 -0.76", "O 0.79 1.67 -0.77", "O -1.93 -0.11 -0.58", "O 1.56 0.06 1.35", "O -0.82 -1.41 1.36", "O -0.92 1.40 1.35", "Al -0.07 0.02 2.51", "Al -1.62 0.72 -2.03", "Al 2.46 1.44 0.04", "Al 2.41 -1.49 0.52", "Al -0.06 -2.88 0.06", "Al 0.05 2.86 0.57", "Al -2.61 1.46 0.28", "Al -2.58 -1.42 0.62", "O -1.59 2.48 -0.95", "O 3.02 -0.10 -0.78", "O -0.93 -1.12 -2.91", "O -1.74 -2.64 -0.75", "O 1.43 0.06 -3.05", "Al 2.24 -1.27 -2.17", "O 1.38 -2.76 1.42", "O 1.63 2.65 1.43", "O -3.20 0.14 1.49", "Al 0.03 2.86 -2.17", "Al -2.51 -1.58 -2.10", "O -0.78 1.53 -3.23", "O 0.64 -1.26 3.58", "O 0.68 1.29 3.59", "Al 2.35 1.45 2.75", "Al -0.04 -2.79 2.75", "O -1.54 0.04 3.61", "Al -2.52 1.40 2.86", "O 3.10 -2.66 -0.77", "O 0.63 4.06 -0.79", "O -3.15 0.15 -2.81", "Al -0.01 0.06 -4.24", "O -3.93 -1.40 -0.78", "O 3.78 1.39 1.39", "O -0.80 -4.00 1.39", "O 1.56 -2.82 -2.94", "O 3.27 2.81 -0.78", "O 0.68 -4.28 -0.78", "O -3.21 2.67 1.45", "O -4.13 1.49 -0.74", "O 1.63 2.91 -2.96", "O 3.99 -1.48 1.39"]}, "notes_on_the_results": {"doubts": ["1 of the search's elastic bands or relaxations gave no result, which could hide a lower path."]}, "warnings_in_any_run_including_those_set_aside": {"cutoff_below_recommended": "The cutoff of 420 eV is below the recommended 500 eV.", "changed_orbitals": "An atom's p, d or f electrons moved to other orbitals or atoms between two SCF runs.", "changed_order": "The magnetic order differs from the initial order or from that of an earlier SCF run.", "neb_electronic_states": "The barrier may be based on energies from two different electronic states.", "changed_spin": "The magnetic moment of an atom or the cell changed by 0.7 Bohr magnetons between two SCF runs.", "neb_end_point": "The first end point is at least 1.535 eV higher than another geometry on the same side of the energy maximum, so the barrier from this end point is underestimated.", "barrier_in_doubt": "The path is highest at an end point, so it has no barrier, to the accuracy of force_tolerance."}, "run_times": ["a first look at one charge, with several r²SCAN relaxations side by side, in our DFT code (81 atoms): 338 s on 16 vCPUs (AMD EPYC).", "a stretch of the search, which is many r²SCAN relaxations and elastic bands, in our DFT code, 7 runs (81 to 271 atoms): 105 to 8,249 s each on 16 vCPUs (AMD EPYC, Intel Xeon).", "r²SCAN single point, in our DFT code, 6 runs (81 atoms): 12 to 24 s each on 16 vCPUs (AMD EPYC, Intel Xeon).", "r²SCAN single point, at the higher cutoff and on the finer mesh, in our DFT code, 3 runs (271 atoms): 90 to 197 s each on 16 vCPUs (AMD EPYC, Intel Xeon).", "relaxations in r²SCAN and then in HSE06, in our DFT code (81 atoms): 113 s on 16 vCPUs (AMD EPYC).", "elastic bands in r²SCAN and then in HSE06, with their ends' relaxations, in our DFT code, 2 runs (81 atoms): 387 to 468 s each on 16 vCPUs (AMD EPYC).", "HSE06 single point, in our DFT code (81 atoms): 52 s on 16 vCPUs (AMD EPYC)."]}